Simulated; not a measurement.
{"formula": "Y2FePtC", "space_group": "P4/mmm", "property": "altermagnetism and spin splitting", "method": {"name": "r²SCAN", "program": "dft", "known_error": "Its classing of a given order agreed with a second analysis for all 137 antiferromagnets in our tests, so it is as sure as the calculated order and structure."}, "notes": ["In the calculated order, spins are opposed in all of the Fe–Fe pairs at 3.69 Å and in none at 4.93 Å. The real crystal's pattern can be another.", "The values leave out spin–orbit coupling.", "The remaining notes are on the crystal's structure and ground state.", "r²SCAN puts the magnetic metals Cr, Fe and Co too low in energy beside many of their compounds, so one that has been made can seem unstable, most of all where that element is among its competing phases.", "r²SCAN can give a metal moments that are too large, or that the real one lacks, and can choose the wrong order."], "values": {"is_altermagnet": false, "largest_spin_moment_within_a_sphere_μB": 1.99}, "structure": {"cell": {"a": 4.935, "c": 3.685}, "sites": [["Y", "2e", 0, 0.5, 0.5], ["Fe", "1a", 0, 0, 0], ["Pt", "1c", 0.5, 0.5, 0], ["C", "1b", 0, 0, 0.5]], "relaxed_in": "r²SCAN", "starting_structure": "a calculated one from the Alexandria database"}, "ground_state": {"method": "r²SCAN", "program": "dft", "energy_above_hull_meV_per_atom": 62, "magnetic_order": "antiferromagnetic"}, "notes_on_the_results": {"notes": ["It isn't an altermagnet, since a translation takes one spin's atoms to the other's, which makes the two spins' bands the same at every k-point. None of the orders that were searched is one."]}}